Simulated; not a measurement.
{"formula": "Pd3AgGa2", "space_group": "P4/mmm", "property": "relaxed structure and formation energy", "method": {"name": "r²SCAN", "program": "dft", "known_error": "On alloys and other crystals with few anions or none in our tests, it missed measured formation enthalpies by 0.05 eV per atom and volumes by 1.5% on average. Its competing phases and elements may have used any of our builds. Put on one zero, their energies agreed within 0.13 meV per atom in nine of ten, but about one magnetic run in fifty ended in another state."}, "notes": ["A learned potential took the relaxation's first steps, and DFT finished it. No distortion of lower symmetry was looked for, except any that an order of spins or orbitals brings, so the crystal may be unstable against one.", "The hull is built from a list of measured and predicted phases of these elements, in the same method. Most of those were relaxed by a learned potential and then loosely by DFT, which in a few left the potential's cell as it was.", "In our tests the cohesive energies of 22 transition metals missed by 0.4 eV per atom on average, and a compound carries its elements' errors in proportion.", "The states at the Fermi level are averaged over about 0.1 eV.", "A label such as Pd1 counts that element's sites, in the structure's order.", "The formation energy is relative to fcc Pd (ferromagnetic in r²SCAN, unlike the real metal; the moments lower that metal by about 10 meV per Pd atom), fcc Ag and α-Ga.", "Our list of phases has no other structure of this formula, so none was compared."], "structure": {"cell": {"a": 3.013, "c": 9.909}, "sites": [["Pd", "1a", 0, 0, 0], ["Pd", "2g", 0, 0, 0.3057], ["Ag", "1d", 0.5, 0.5, 0.5], ["Ga", "2h", 0.5, 0.5, 0.1623]], "relaxed_in": "r²SCAN", "before_relaxation": {"source": "a calculated one from the Alexandria database", "space_group": "P4/mmm", "cell": {"a": 3.054, "c": 9.963}, "sites": [["Pd", "1a", 0, 0, 0], ["Pd", "2g", 0, 0, 0.3052], ["Ag", "1d", 0.5, 0.5, 0.5], ["Ga", "2h", 0.5, 0.5, 0.1619]]}}, "values": {"formation_energy_eV_per_atom": -0.492, "energy_above_hull_meV_per_atom": 49, "cohesive_energy_eV_per_atom": 3.97, "band_gap_eV": 0.0, "states_at_fermi_level_per_eV_per_atom": 0.29, "unenhanced_sommerfeld_coefficient_mJ_per_K2_per_mol_of_atoms": 0.69, "density_g_per_cm3": 10.46, "volume_Å3_per_atom": 15.0, "magnetic_order": "none", "dimensions_of_bonding": 3, "is_polar": false, "nearest_neighbours_Å": {"Pd–Ga": 2.56, "Pd–Ag": 2.87}, "neighbours": {"Pd1": "8 Ga at 2.67 Å and 6 Pd (4 at 3.01 and 2 at 3.03 Å)", "Pd2": "4 Ga at 2.56 Å, 4 Ag at 2.87 Å and 5 Pd (4 at 3.01 and 1 at 3.03 Å)", "Ag": "8 Pd at 2.87 Å and 4 Ag at 3.01 Å", "Ga": "8 Pd (4 at 2.56 and 4 at 2.67 Å) and 4 Ga at 3.01 Å"}, "shortest_distances_of_other_pairs_Å": {"Ag–Ga": 3.35}, "lowest_mixture_of_other_formulas": [{"formula": "Pd2Ga", "space_group": "Pnma", "share_of_atoms": 0.5, "formation_energy_eV_per_atom": -0.645, "structure_is_from": "the Materials Project"}, {"formula": "PdGa", "space_group": "P2_13", "share_of_atoms": 0.333, "formation_energy_eV_per_atom": -0.656, "structure_is_from": "the Materials Project"}, {"formula": "Ag", "share_of_atoms": 0.167}], "energy_above_that_mixture_meV_per_atom": 49}, "notes_on_the_results": {"notes": ["No lower state came from starting with parallel spins."]}, "run_times": {"relaxation_and_ground_state": ["The learned potential PET-MAD, first guess at the structure, which DFT may not use (6 atoms): 11 s on 4 vCPUs (Intel Xeon).", "r²SCAN single point, 5 runs (6 atoms): from 6 s (384 k-points, light settings) to 11 s (972 k-points) on 4 vCPUs (AMD EPYC), summing to 44 s.", "r²SCAN relaxation (6 atoms, 400 k-points, 9 steps): 15 s on 4 vCPUs (AMD EPYC).", "r²SCAN relaxation (6 atoms, 972 k-points, 5 steps): 10 s on 16 vCPUs (AMD EPYC).", "r²SCAN single point with band energies (6 atoms, 486 k-points, bands at 241 k-points): 17 s on 4 vCPUs (AMD EPYC).", "Together these used 8.5 vCPU-minutes."]}}